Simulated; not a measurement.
{"formula": "CaFeTaO5", "space_group": "C2/c", "property": "band gap and magnetic moments under pressure", "method": {"name": "r²SCAN+U (U = 2.5 eV on Fe), from cells of slightly less and more volume with the shape and atoms relaxed, at 0 K", "program": "dft", "known_error": "In our tests of r²SCAN on nine mostly stiff crystals without moments, the gap's dE/d ln V was on average 1.0 eV from the measured one and its dE/dP 7 meV per GPa, though a soft crystal's error per GPa can be many times that, and those tests say nothing of a magnet's slopes."}, "notes": ["The slopes leave out spin–orbit coupling, which can change them.", "The remaining notes are on the crystal's structure and ground state.", "In our tests on oxides, the gap in r²SCAN with a U missed measured ones by 0.5 eV on average, and was about as often too wide as too narrow.", "r²SCAN+U can choose the wrong magnetic order, or give one to a crystal that really has none."], "caution": "Some of these results are doubtful; see the notes after them.", "values": {"gap_slope_with_pressure_meV_per_GPa": 12.2, "gap_slope_with_log_volume_eV": -1.06, "least_direct_gap_slope_with_log_volume_eV": null, "log_moment_slope_with_log_volume": 0.02, "hydrostatic_bulk_modulus_GPa": 86.7}, "structure": {"cell": {"a": 6.805, "b": 9.145, "c": 7.462, "beta": 114.26}, "sites": [["Ca", "4e", 0, 0.328, 0.25], ["Fe", "4e", 0, 0.6836, 0.25], ["Ta", "4a", 0, 0, 0], ["O", "4e", 0, 0.0694, 0.25], ["O", "8f", 0.1046, 0.2008, 0.6013], ["O", "8f", 0.1944, 0.4492, 0.9184]], "relaxed_in": "r²SCAN+U (U = 2.5 eV on Fe)", "starting_structure": "a calculated one from the Open Quantum Materials Database"}, "ground_state": {"method": "r²SCAN+U", "program": "dft", "energy_above_hull_meV_per_atom": 47, "band_gap_eV": 3.17, "band_gap_with_spin_orbit_eV": 3.15, "magnetic_order": "antiferromagnetic"}, "notes_on_the_results": {"notes": ["With 2% less and more volume (steps of 0.02 in ln V), and the shape and atoms relaxed, in the same magnetic order, the pressure changes by +1.86 and −1.61 GPa, which is a bulk modulus of 86.7 GPa. Each 1% of volume changes a by 0.79%, b by 0.06% and c by 0.41%, and the angles too.", "The r²SCAN+U gap changes by +23 meV when squeezed and by −19 meV when stretched, so dE/d ln V is −1.06 eV and dE/dP is 12.2 meV per GPa.", "The least direct gap changes by +2 meV when squeezed and by −24 meV when stretched. Those make no single slope. The squeezed side alone gives a dE/d ln V of −0.11 eV and the stretched side −1.19, and neither counts as a result.", "The integral of the spin density's size, which is 0.62 μB per atom, changes by −0.04% when squeezed and by +0.03% when stretched, so d ln m/d ln V is 0.02.", "In this method a strain lowers the structure's energy, so it is mechanically unstable, and these results are for it with its symmetry kept."]}, "run_times": {"this_property": ["r²SCAN+U relaxation in a fixed cell, 9 runs (32 atoms, 80 k-points, spin-polarised): from 57 s (3 steps) to 2.4 min (5 steps) on 16 vCPUs (AMD EPYC), summing to 14 min.", "r²SCAN+U single point with band energies, 3 runs (32 atoms, 80 k-points, bands at 36 k-points, spin-polarised): 45 to 59 s each on 16 vCPUs (AMD EPYC), summing to 2.5 min.", "Together these used 4.3 vCPU-hours."]}}